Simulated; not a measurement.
{"formula": "Co6Al5Si", "space_group": "Cmmm", "property": "plasma frequency and Fermi velocity", "method": {"name": "r²SCAN", "program": "The DFT code and BoltzTraP2 26.3.1", "known_error": "In our tests on 28 metals, its plasma frequencies missed the measured ones by 13% in the median and were mostly too high, most of all in the magnets Fe and FeSn, at 1.7 and 2.6 times the measured."}, "notes": ["BoltzTraP2 interpolated the bands from 672 irreducible k-points. The sums over the Fermi surface are at 300 K, without spin–orbit coupling. The plasma frequency is Drude's, unscreened. All electrons are taken to have one mean free path λ, which isn't calculated. Correlations that make electrons heavier are left out.", "These are the figures of the magnetic order that is given, and can change much with that order.", "The remaining notes are on the crystal's structure and ground state.", "r²SCAN can give a metal moments that are too large, or that the real one lacks, and can choose the wrong order."], "values": {"plasma_frequency_eV": 4.55, "rms_fermi_velocity_1e5_m_per_s": 6.33, "resistivity_times_mean_free_path_1e-16_ohm_m2": 15.6, "lowest_plasma_frequency_eV": 3.16, "highest_plasma_frequency_eV": 5.16, "resistivity_times_mean_free_path_along_best_axis_1e-16_ohm_m2": 11.7, "resistivity_times_mean_free_path_along_worst_axis_1e-16_ohm_m2": 38.2}, "structure": {"cell": {"a": 4.016, "b": 12.056, "c": 5.549}, "sites": [["Co", "4k", 0, 0, 0.2591], ["Co", "8n", 0, 0.3372, 0.2541], ["Al", "2b", 0.5, 0, 0], ["Al", "4i", 0, 0.1672, 0], ["Al", "4j", 0, 0.169, 0.5], ["Si", "2c", 0.5, 0, 0.5]], "relaxed_in": "r²SCAN", "starting_structure": "a calculated one from the Alexandria database"}, "ground_state": {"method": "r²SCAN", "program": "dft", "energy_above_hull_meV_per_atom": 0, "magnetic_order": "antiferromagnetic"}, "notes_on_the_results": {"notes": ["The plasma frequency is 5.16 eV along a, 5.05 along b and 3.16 along c, with a root mean square of 4.55.", "The resistivity times λ is 11.7 × 10⁻¹⁶ Ω m² along a, 12.4 along b and 38.2 along c, with a harmonic mean of 15.6."]}, "run_times": {"this_property": ["r²SCAN single point with band energies, 6 runs (12 atoms, 648 k-points, spin-polarised): from 25 s (bands at 102 k-points) to 45 s (bands at 336 k-points) on 16 vCPUs (AMD EPYC), summing to 3.8 min.", "BoltzTraP2, band interpolation and Boltzmann transport, 3 runs (12 atoms, 12 bands): from 12 s (102 irreducible k-points) to 18 s (672 irreducible k-points) on 4 vCPUs (AMD EPYC), summing to 42 s.", "Together these used 63 vCPU-minutes."]}}